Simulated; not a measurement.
{"formula": "Ba3AlN3", "space_group": "P6_3/m", "property": "effective masses", "method": {"name": "r²SCAN without spin–orbit coupling or phonons, as the bare bands' conductivity masses, averaged over each edge's carriers at 300 K", "program": "The DFT code and BoltzTraP2 26.3.1"}, "notes": ["A carrier's mass is the harmonic mean over directions.", "The distance to the next band is the least at one k-point, among the states within 0.1 eV of the edge."], "caution": "Some of these results are doubtful; see the notes after them.", "values": {"electron_mass_mₑ": 0.31, "electron_masses_by_direction_mₑ": {"in the ab plane": 0.24, "along c": 0.65}, "electron_density_of_states_mass_mₑ": 0.32, "effective_density_of_conduction_states_at_300_K_per_cm3": 4.5e+18, "conduction_bottom_at": "Γ", "distance_to_the_next_conduction_band_eV": 1.45, "hole_mass_mₑ": 1.7, "hole_masses_by_direction_mₑ": {"in the ab plane": 19, "along c": 0.61}, "hole_density_of_states_mass_mₑ": 5.3, "effective_density_of_valence_states_at_300_K_per_cm3": 3.1e+20, "valence_top_at": "K", "distance_to_the_next_valence_band_eV": 0.0}, "structure": {"cell": {"a": 8.16, "c": 5.632}, "sites": [["Ba", "6h", 0.3623, 0.0647, 0.25], ["Al", "2c", "1/3", "2/3", 0.25], ["N", "6h", 0.1211, 0.6915, 0.25]], "relaxed_in": "r²SCAN", "starting_structure": "a calculated one from the Materials Project"}, "ground_state": {"method": "r²SCAN", "program": "dft", "energy_above_hull_meV_per_atom": 79, "magnetic_order": "none"}, "notes_on_the_results": {"notes": ["The gap of these bands, 0.56 eV, is well under HSE06's with spin–orbit coupling, 1.11, so a light band's mass is probably too light.", "The remaining notes are on the crystal's structure and ground state.", "Another structure of this formula, one built by analogy with a form of Ca₃AlN₃, in space group P2_1/c, lies 22 meV per atom below the crystal.", "At its size, the gap in r²SCAN is typically 20 to 40% too narrow, by our tests, and can be under half the real one."], "on_the_method": {"known_error": "These bands' gap is far from HSE06's, which our tests don't cover, and a light band's mass can then be off by a factor of two or more."}}, "run_times": {"this_property": ["r²SCAN single point with band energies, 2 runs (14 atoms, 96 k-points): 11 s (bands at 9 k-points) and 15 s (bands at 25 k-points) on 4 vCPUs (AMD EPYC).", "r²SCAN single point with band energies, 4 runs (14 atoms, 96 k-points): from 11 s (bands at 97 k-points) to 23 s (bands at 320 k-points) on 16 vCPUs (AMD EPYC), summing to 66 s.", "BoltzTraP2, band interpolation and Boltzmann transport (14 atoms, 11 bands, 344 irreducible k-points): 24 s on 4 vCPUs (AMD EPYC).", "Together these used 21 vCPU-minutes."]}}